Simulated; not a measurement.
{"material": "amorphous Al₅₃B₂₆Na₁₂Si₉ oxide", "nominal_atomic_percent": {"Al": 21.86, "B": 10.72, "Na": 4.95, "O": 58.76, "Si": 3.71}, "how_its_cells_were_made": "The learned potential PET-MAD-S 1.6 cooled 6 melts of about 100 atoms (starting temperature 3400 to 4000 K) at 92 to 110 K/ps, with its pressure corrected to DFT's, to 45% of their starting temperature, and then to 300 K in a few ps. VASP, in r²SCAN+rVV10 without spin, then relaxed each glass's atoms and volume at 0 K. Springs kept the hot anions from pairing. So fast a quench leaves more disorder than a real glass has, and the composition may really crystallise or unmix.", "cell": "Number 3 of 6. One cell's values scatter about the glass's.", "atoms_in_the_cell": {"Al": 22, "B": 11, "Na": 5, "O": 58, "Si": 3}, "structure": {"method": "A learned potential's quench, last relaxed in r²SCAN+rVV10 by our DFT code.", "cubic_cell_side_angstrom": 10.745, "positions_angstrom": {"Al": [[7.28, 5.72, 9.12], [8.6, 6.44, 5.36], [6.72, 10.48, 3.19], [0.79, 8.89, 6.12], [3.51, 5.23, 4.57], [2.74, 4.28, 7.35], [1.7, 8.2, 8.93], [7.68, 3.97, 0.95], [8.58, 6.63, 2.29], [3.52, 7.34, 6.7], [9.3, 4.76, 7.56], [4.69, 2.28, 8.17], [7.55, 3.88, 3.62], [8.32, 9.44, 5.94], [9.4, 2.25, 9.61], [0.39, 10.6, 10.47], [5.03, 3.39, 2.52], [7.53, 2.87, 7.28], [9.08, 1.69, 2.09], [4.14, 5.76, 1.37], [9.99, 2.82, 4.96], [6.84, 0.24, 8.82]], "B": [[4.24, 1.25, 3.82], [0.49, 4.36, 9.37], [5.94, 8.02, 2.0], [0.99, 0.32, 2.23], [1.12, 4.76, 4.72], [5.4, 3.38, 5.59], [8.2, 10.45, 0.53], [5.12, 4.33, 10.32], [1.62, 6.06, 2.49], [10.74, 7.37, 3.76], [3.75, 6.36, 9.16]], "Na": [[4.49, 10.6, 6.24], [9.35, 8.76, 8.85], [1.45, 1.04, 7.93], [5.85, 6.77, 4.31], [3.48, 9.2, 1.21]], "O": [[1.91, 7.96, 7.17], [6.6, 7.21, 8.57], [6.72, 3.12, 2.12], [1.76, 10.35, 6.01], [5.79, 9.36, 2.21], [9.45, 10.11, 0.15], [7.97, 1.68, 8.56], [4.93, 8.42, 6.93], [10.63, 4.38, 4.52], [6.71, 4.88, 10.55], [4.91, 7.32, 1.47], [9.34, 7.2, 3.87], [2.45, 6.13, 1.47], [7.06, 7.39, 2.48], [0.61, 1.8, 5.22], [9.01, 6.0, 9.18], [9.73, 6.05, 6.56], [4.0, 2.03, 2.75], [8.8, 2.54, 3.65], [7.78, 10.17, 4.53], [1.95, 4.74, 5.8], [1.44, 10.41, 1.12], [5.2, 3.42, 9.33], [5.99, 3.21, 4.39], [0.17, 4.95, 10.59], [9.89, 9.27, 6.59], [3.24, 7.56, 9.48], [1.58, 4.56, 8.67], [7.55, 5.25, 4.71], [1.24, 9.82, 9.17], [3.76, 6.84, 5.1], [3.11, 2.61, 7.63], [10.71, 1.21, 2.17], [1.92, 5.22, 3.61], [5.88, 2.64, 6.7], [5.34, 0.48, 4.01], [9.01, 3.15, 6.4], [10.12, 3.68, 8.76], [7.96, 0.29, 1.85], [0.34, 7.4, 9.61], [3.67, 5.88, 7.82], [4.5, 5.03, 3.09], [4.42, 5.65, 10.11], [4.62, 4.05, 0.88], [7.17, 10.38, 10.4], [5.25, 0.66, 8.38], [7.26, 9.66, 7.55], [4.33, 4.19, 5.78], [8.77, 2.64, 0.5], [7.53, 4.51, 7.88], [8.41, 4.89, 2.24], [3.31, 1.29, 4.88], [1.61, 0.03, 3.42], [0.49, 6.8, 2.61], [0.75, 7.98, 4.64], [9.28, 7.02, 0.77], [7.45, 7.77, 6.03], [0.08, 1.37, 9.72]], "Si": [[6.46, 8.19, 7.33], [1.76, 0.74, 4.86], [10.13, 6.37, 10.34]]}}, "density": {"method": "The volume that VASP's r²SCAN+rVV10 gave after the learned potential's quench.", "known_error": "It was 4% from the measured density (root mean square) in 45 oxide glasses and dense films.", "g_per_cm3": 2.46}, "thermal_conductivity": {"method": "Calculated by the harmonic theory of Allen and Feldman, in r²SCAN+rVV10 without spin, by our plane-wave PAW DFT code. That relaxed the cell's atoms again at its volume, to 0.003 eV/Å, and found its force constants by perturbation theory, at 500 eV and Γ. They were interpolated to 4×4×4 wavevectors, with the long-ranged forces of the Born charges. A mode's diffusivity sums its couplings to the others by the heat flux, and we gave that sum's delta function a Gaussian's standard deviation of 1.5 meV, which is four spacings of the lower half of the modes. The modes have Bose–Einstein statistics, and the structure is frozen at every temperature. Anharmonicity, the long free paths of sound waves, any electrons' heat and a film's interfaces are left out.", "known_error": "It usually reads low, and it failed its check on films. For about 55 bulk oxide glasses at room temperature, it gave a median 0.8 of the measured value, and 0.65 to 1.1 for eight in ten. About a quarter of those were measured as diffusivities, which we multiplied by our own heat capacities. For 19 oxide and nitride films the median was 0.8 too, but that range was 0.5 to 1.6, and it predicted the changes between one laboratory's films no better than assuming none. In–Zn and In–Ga–Zn oxides read 0.45 to 0.75, and no oxide of Hf or Zr could be checked. Other temperatures are nearly unchecked, and the cold values can be much lower still, as Si₃N₄'s was at 100 K.", "at_300_k_w_per_m_k": 0.863, "along_x_y_and_z_at_300_k_w_per_m_k": [0.901, 0.74, 0.947], "by_temperature_w_per_m_k": {"100 K": 0.403, "150 K": 0.579, "200 K": 0.705, "250 K": 0.796, "300 K": 0.863, "400 K": 0.951, "500 K": 1.0, "600 K": 1.04}}, "dielectric_response": {"method": "Perturbation theory in r²SCAN+rVV10 by our DFT code, on a shifted 2×2×2 mesh, with the ions' part from the harmonic modes at Γ. One soft mode can dominate that part in a cell.", "known_error": "These weren't themselves checked against measurements. In 356 oxide cells both constants were a median 2% above those of a method in VASP, whose static constant erred by about 25% against measured oxides. That one was 1.6 to 1.8 times too high for five of nine films with much La or Zr, and only 0.4 to 0.6 of the four highest measured constants, those of Nb₂O₅, SrTa₂O₆, LaLuO₃ and a bismuth borate.", "electronic_dielectric_constant": 2.39, "static_dielectric_constant": 6.39, "mean_born_charges_e": {"Al": 2.65, "B": 2.16, "Na": 1.09, "O": -1.67, "Si": 3.06}}, "run_times": ["r²SCAN+rVV10 relaxation, perturbation theory with a field and Allen–Feldman sums in our DFT code (99 atoms): 413 s on 16 vCPUs (AMD EPYC)."]}